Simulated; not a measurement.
{"formula": "BaCa2MgSi2O8", "space_group": "P-3", "property": "point defect", "of": {"defect": "O vacancy", "site": ["O", "6g", 0.1163, 0.3544, 0.6752]}, "method": {"name": "r²SCAN supercell at one k-point, searched from several starting structures in PBEsol, corrected for its size, and set against HSE06's band edges", "program": "VASP 6.6.1, with our DFT code for the band edges and the permittivity, and pydefect 0.10.1 for the correction", "known_error": "Seven anion vacancies' levels were 0.6 eV from measured ones on average; formation energies were 0.5 eV off for Schottky and Frenkel pairs, nearly all in halides, and a like calculation of neutral oxygen vacancies was 0.8 eV off."}, "notes": ["The remaining notes are on the crystal's structure and ground state.", "The gap in r²SCAN is typically 20 to 30% too narrow, by our tests."], "caution": "Some of these results are doubtful; see the notes after them.", "values": {"host_band_gap_eV": 6.93, "stable_charges": [2, 0, -1, -2], "further_charges_may_be_stable": true, "transition_levels": [{"charges": "+2/0", "above_valence_band_eV": 3.46, "below_conduction_band_eV": 3.47}, {"charges": "0/-1", "above_valence_band_eV": 6.62, "below_conduction_band_eV": 0.31}, {"charges": "-1/-2", "above_valence_band_eV": 6.65, "below_conduction_band_eV": 0.28}], "formation_energy_with_fermi_level_at_valence_band_top_eV": {"+2": -5.5, "+1": -1.83, "0": 1.42, "-1": 8.04, "-2": 14.69}, "formation_energy_with_fermi_level_in_mid_gap_eV": 1.42, "growth_for_these_energies": {"favours_the_defect": "most", "chemical_potentials_from_elements_at_0_K_eV": {"O": -5.04}, "in_equilibrium_with": ["elemental Si", "solid Ca₂SiO₄ from the Materials Project", "solid Ba₃CaSi₂O₈ from Alexandria", "solid MgO from the Materials Project"]}, "opposite_growth": {"chemical_potentials_from_elements_at_0_K_eV": {"O": -1.1}, "in_equilibrium_with": ["O₂ gas at 1000 K and 1 bar"], "adds_to_formation_energy_eV": 3.94}, "unpaired_electrons": {"+2": 0, "0": 0, "-1": 1, "-2": 0}, "capture_of_a_carrier": {"charge_before": 1, "captures": "hole", "zero_phonon_line_eV": 3.67, "relaxation_energy_eV": 2.82, "mean_phonon_energy_meV": 42, "huang_rhys_factor": 67.1, "classical_barrier_to_nonradiative_capture_eV": 0.06, "emission_peak_if_radiative_eV": null, "emission_width_at_300_K_eV": null}}, "structure": {"cell": {"a": 5.425, "c": 6.8}, "sites": [["Ba", "1a", 0, 0, 0], ["Ca", "2d", "1/3", "2/3", 0.3407], ["Mg", "1b", 0, 0, 0.5], ["Si", "2d", "1/3", "2/3", 0.7727], ["O", "2d", "1/3", "2/3", 0.0085], ["O", "6g", 0.1163, 0.3544, 0.6752]], "relaxed_in": "r²SCAN", "starting_structure": "a measured one from the Crystallography Open Database"}, "ground_state": {"method": "r²SCAN", "program": "our DFT code", "energy_above_hull_meV_per_atom": 0, "magnetic_order": "none"}, "notes_on_the_results": {"notes": ["Charges from +2 to −4 were calculated, in a supercell of 112 atoms whose images lie 10.9 Å apart. There, at one mean-value k-point, away from Γ, VASP relaxed 16 defect structures with PBEsol, and then, with r²SCAN, the best at each charge that the defect held. A relaxation stops, often at its first step in the second functional, once it is predicted to gain under 4 meV more in the first or 8 meV in the second, and that gain is counted. One that runs out of steps may have up to 50 meV left. The size correction (after Kumagai and Oba) uses a static permittivity of 10.2 to 13.8 by axis. Of two sites it is on the one that is lowest at a charge of +2, by 1.17 eV in PBEsol. Its other charges were started only there, and on another site its levels may differ.", "Aligned by the mean electrostatic potential, HSE06's valence-band top lies 0.79 eV below r²SCAN's, and its conduction-band bottom 0.15 eV above r²SCAN's, whose gap is 5.99 eV with the supercell's settings. Unless it is said below, a deep level stays put while those edges move, so its depth changes by that edge's shift.", "The level (+2/0) takes more than one electron at once (negative U), and there the charge +1 lies 0.21 eV higher.", "At a charge of +2, its nearest Si (at first 1.64 Å away) moves about 0.95 Å outwards. At a charge of 0, its nearest Si (at first 1.64 Å away) moves about 0.15 Å inwards. At a charge of −1, with one unpaired electron and 75% of the atoms' spin on two Ca, one O, one Si, one Mg and one Ba, its nearest Si (at first 1.64 Å away) moves about 0.05 Å inwards. At a charge of −2, one O atom nearby moves 1.2 Å, and then has 1 Si at 1.71 Å and 2 Ca at 2.31 to 2.58 Å. At a charge of −3, with one unpaired electron, one O atom nearby moves 1.2 Å, and then has 1 Si at 1.75 Å and 2 Ca at 2.30 to 2.39 Å.", "At a charge of +1 the defect can capture a hole from the valence-band top, which frees 3.67 eV. The atoms then move, by 8.9 amu^½ Å in mass-weighted distance, and give 2.82 eV to phonons, so the emission peaks at 0.85 eV. Of that relaxation, 0.48 eV is the correction for the cell's size, mostly for the ions' polarisation beyond it. The motion and its forces are only those within the cell. By the forces that set off that motion, the phonons' mean energy is 42 meV, and so the Huang–Rhys factor is 67. That makes the band 0.81 eV wide at half its height in the cold, and 0.99 eV at 300 K. The two states' parabolas cross 0.06 eV up, which is the classical barrier to capture without light. Any error in HSE06's gap passes into these energies. This capture is at the level (+2/+1), 3.67 eV above the valence-band top and 3.26 eV below the conduction-band bottom. That isn't among the levels above, since the state at a charge of +1 misses being stable by 0.21 eV where it comes nearest. In that state, with one unpaired electron and 79% of the atoms' spin on one Si and three O, its nearest Si (at first 1.64 Å away) moves about 0.05 Å outwards. Stiff modes rule the phonons' mean energy, so the Huang–Rhys factor is a lower bound. By these energies so much of what the capture frees goes to phonons that it would hardly give light, so its peak and width are only for information. The hole is taken from its band's edge, though by this method it first traps itself in this crystal, by 1.03 eV, which would lower the zero-phonon line by as much. In our tests in GaN, this method's emission peaks were 0.15 to 0.9 eV too low.", "That near the conduction-band bottom, and at so high a charge, (−1/−2) may not lie in the gap at all, given the error of the correction for the cell's size. At a charge of −3 or −4 the defect has more electrons than its kind usually holds. The extra electrons may be trapped on the host's atoms beside it, and no run shows whether they would be lower if trapped far away.", "A charge more negative than −2 would be unusual for this defect, and isn't counted. Whether a charge more negative than −2 is stable isn't known, since that turns on an energy that this method can't give.", "These numbers aren't settled, and are only for information. With the Fermi level at the valence-band top, the formation energy came out at 21.56 eV at a charge of −3 and 28.46 eV at −4. Counted from the valence-band top, the runs put the level (−2/−3) at 6.87 eV and the level (−3/−4) at 6.90 eV.", "O₂ is taken as no richer than at 1000 K and 1 bar, and all else is at 0 K. With the Fermi level less than 2.75 eV above the valence-band top its energy is below zero, so it would form until it had pushed the Fermi level back.", "The charge −1 is stable by only 0.02 eV, which is within this method's error, so it may not be stable at all. Only the nearest neighbours are listed, so longer bonds may be left out. HSE06 often makes so wide a gap too narrow, by a few tenths of an eV or, in the widest, by over 2 eV, so levels may lie further from one edge or both than is given, and one just inside the true gap may be missed. The edges' error also passes into the formation energies of charged states, and of those with a shallow or localised carrier.", "The remaining notes are on the crystal's structure and ground state.", "Learned potentials relaxed some other structures of this formula and put them higher, and DFT didn't calculate them, so one may still be lower."]}, "run_times": {"this_property": ["Our DFT code, r²SCAN single point (14 atoms, 72 k-points): 8 s on 4 vCPUs (AMD EPYC).", "Our DFT code, HSE06 single point with band energies (14 atoms, 36 k-points, bands at 1 k-point): 34 s on 16 vCPUs (AMD EPYC).", "Our DFT code, r²SCAN single point with band energies (14 atoms, 135 k-points, bands at 4 k-points): 8 s on 4 vCPUs (AMD EPYC).", "Our DFT code, r²SCAN DFPT Γ-point phonons, permittivity and Born charges with their ground state (14 atoms, 72 k-points, further k-points of its own for the field's response): 18 s on 16 vCPUs (AMD EPYC).", "pydefect, finite-size charge corrections, 21 runs: 2 to 4 s each on 4 vCPUs, summing to 48 s.", "Its runs, timed or not, include those on the perfect crystal, and any on an element, but not those behind its hull of competing phases."]}}